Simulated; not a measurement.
{"formula": "Ca2IrZn", "space_group": "R3m", "property": "Bader charges", "method": {"name": "r²SCAN+rVV10, with Bader's analysis of the density", "program": "our DFT code", "known_error": "In our tests on over 100 crystals, our DFT code's and VASP's mean charges of an element differed by 0.01 e in the median, and by about 0.3 e at most, in perchlorates, where our DFT code's match a calculation with all the electrons."}, "notes": ["A Bader charge is not an oxidation state: in a salt it's usually smaller, and in an alloy it also counts how the atoms share the space.", "Our own script averages the atoms' charges, and gives any maximum of the density on a bond between two like atoms of a non-metal or metalloid to those atoms.", "Electrons between the atoms, as in an electride, count as an atom's unless the density has a maximum there.", "The values leave out spin–orbit coupling."], "structure": {"cell": {"a": 4.256, "c": 21.052}, "sites": [["Ca", "3a", 0, 0, 0], ["Ca", "3a", 0, 0, 0.1709], ["Ir", "3a", 0, 0, 0.4184], ["Zn", "3a", 0, 0, 0.7523]], "relaxed_in": "r²SCAN+rVV10", "starting_structure": "a calculated one from the Alexandria database"}, "values": {"mean_charges_e": {"Ca": 1.16, "Ir": -2.13, "Zn": -0.19}, "mean_basin_volumes_Å3": {"Ca": 23.0, "Ir": 43.4, "Zn": 20.6}}, "ground_state": {"method": "r²SCAN+rVV10", "program": "our DFT code", "energy_above_hull_meV_per_atom": 72, "magnetic_order": "none"}, "run_times": {"this_property": ["Our DFT code, r²SCAN+rVV10 single point with Bader charges (4 atoms, 2,048 k-points): 48 s on 4 vCPUs (Intel Xeon)."]}}